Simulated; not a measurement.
{"formula": "Cs2NaErCl6", "space_group": "Fm-3m", "property": "effective masses", "method": {"name": "r²SCAN+rVV10 without spin–orbit coupling or phonons, as the bare bands' conductivity masses, averaged over each edge's carriers at 300 K", "program": "Our DFT code and BoltzTraP2 26.3.1", "known_error": "We have no test with 4f electrons in the core, and in our tests against HSE06 with spin–orbit coupling, r²SCAN's mean masses were 8% off for the electrons of 12 semiconductors and 13% off for the holes of nine, which were mostly too light."}, "notes": ["The distance to the next band is the least at one k-point, among the states within 0.1 eV of the edge.", "Real 4f levels, which are left out, can lie within the gap, and then take the place of a band edge.", "Spin–orbit coupling splits a degenerate valence top, and in our tests on nine cubic crystals made the holes' density-of-states mass 1.8 times lighter.", "The remaining notes are on the crystal's structure and ground state.", "Er is calculated as trivalent, with its 4f electrons held in the core, so their moment and levels are left out. Its PAW file is pslibrary's, regenerated with an added f projector that was set by agreement with VASP.", "The gap in r²SCAN+rVV10 is usually too narrow, but the 4f levels that are left out, above all Pr's and Tb's, can really lie inside a wide gap, and make the real one narrower still."], "structure": {"cell": {"a": 10.59}, "sites": [["Cs", "8c", 0.25, 0.25, 0.25], ["Na", "4a", 0, 0, 0], ["Er", "4b", 0.5, 0.5, 0.5], ["Cl", "24e", 0.2555, 0, 0]], "relaxed_in": "r²SCAN+rVV10", "starting_structure": "a calculated one from the Materials Project"}, "values": {"electron_mass_mₑ": 1.5, "electron_density_of_states_mass_mₑ": 3.4, "effective_density_of_conduction_states_at_300_K_per_cm3": 1.5e+20, "conduction_bottom_at": "Γ", "distance_to_the_next_conduction_band_eV": 0.0, "hole_mass_mₑ": 2.4, "hole_density_of_states_mass_mₑ": 8.8, "effective_density_of_valence_states_at_300_K_per_cm3": 6.5e+20, "valence_top_at": "Γ", "distance_to_the_next_valence_band_eV": 0.0}, "ground_state": {"method": "r²SCAN+rVV10", "program": "our DFT code", "energy_above_hull_meV_per_atom": 0, "magnetic_order_without_4f_moments": "none"}, "notes_on_the_results": {"notes": ["Three bands meet at the conduction bottom.", "Three bands meet at the valence top."]}, "run_times": {"this_property": ["Our DFT code, r²SCAN+rVV10 single point with band energies, 3 runs (10 atoms, 3×3×3 k-mesh): from 6 s (bands at 1 k-point) to 8 s (bands at 16 k-points) on 4 vCPUs (AMD EPYC), summing to 21 s.", "Our DFT code, r²SCAN+rVV10 single point with band energies, 4 runs (10 atoms, 3×3×3 k-mesh): from 7 s (bands at 80 k-points) to 13 s (bands at 320 k-points) on 16 vCPUs (AMD EPYC), summing to 39 s.", "BoltzTraP2, band interpolation and Boltzmann transport (10 atoms, 10 bands, 206 irreducible k-points): 10 s on 4 vCPUs (AMD EPYC).", "Together these used 12 vCPU-minutes."]}}